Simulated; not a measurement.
{"formula": "ZnAl2Te4", "space_group": "I-4", "property": "surface energy and band edges", "of": {"face": "(1 0 1)", "terminations": ["Te, with Zn at 0.71 Å beneath it as cut", "Te, with Al at 0.69 Å beneath it as cut"]}, "method": {"name": "r²SCAN+rVV10 on a slab", "program": "dft"}, "notes": ["The cut breaks 2.5 Al–Te (2.63 Å) and 2.5 Zn–Te (2.65 Å) bonds per nm², for the two new faces together.", "The slab's two sides differ, so its energy and stress are their means, and any pair of numbers is in the order of the terminations.", "The slab is bare and stoichiometric. A learned potential (PET-OMat) chose its cut.", "The values leave out spin–orbit coupling.", "The remaining notes are on the crystal's structure and ground state.", "The gap in r²SCAN+rVV10 is typically 20 to 30% too narrow, by our tests.", "With spin–orbit coupling a gap in r²SCAN+rVV10 is usually too narrow, so it needn't be nearer the real one than the gap without."], "caution": "Some of these results are doubtful; see the notes after them.", "structure": {"cell": {"a": 6, "c": 11.829}, "sites": [["Zn", "2a", 0, 0, 0], ["Al", "2b", 0, 0, 0.5], ["Al", "2c", 0, 0.5, 0.25], ["Te", "8g", 0.2349, 0.2617, 0.6328]], "relaxed_in": "r²SCAN+rVV10", "starting_structure": "a calculated one from the Materials Project", "slab": {"atoms": 28, "thickness_A": 21.4, "surface_cell": {"a": 6.0, "b": 7.28, "gamma": 114.3}}}, "values": {"mean_surface_energy_J_per_m2": null, "ionisation_energy_eV": null, "electron_affinity_eV": null}, "ground_state": {"method": "r²SCAN+rVV10", "program": "dft", "energy_above_hull_meV_per_atom": 0, "magnetic_order": "none"}, "notes_on_the_results": {"notes": ["As cut, the slab has an electric field inside, from a polar cut or from charge that passes between its sides, and it wasn't relaxed. Another termination of this face needn't have one. Such a field tilts a slab's levels, and makes its energy depend on its thickness. So its figures are unreliable, and none is given as a value."], "on_the_method": {"known_error": "None applies, since it gives no value."}}, "run_times": {"this_property": ["The learned potential PET-OMat, first guess at the structure, which DFT may not use (7 atoms): 9 s on 4 vCPUs (AMD EPYC).", "The learned potential PET-OMat, screening and relaxations of candidate slabs, 4 runs (at most 128 atoms): from 41 s (1 face) to 6.2 min (14 faces) on 16 vCPUs, summing to 9.7 min.", "r²SCAN+rVV10 single point, 28 runs: from 11 s (14 atoms, 36 k-points) to 5.5 min (84 atoms, 25 k-points, cell with vacuum) on 16 vCPUs (AMD EPYC), summing to 34 min.", "r²SCAN+rVV10 single point, 7 runs: from 9 s (7 atoms, 72 k-points) to 50 s (7 atoms, 1,024 k-points) on 4 vCPUs, summing to 2.2 min.", "r²SCAN+rVV10 relaxation in a fixed cell, 8 runs (cell with vacuum): from 31 s (28 atoms, 6 k-points, 5 steps) to 2.5 min (84 atoms, 4 k-points, 6 steps) on 16 vCPUs (AMD EPYC), summing to 12 min.", "r²SCAN+rVV10 single point with band energies, 4 runs (cell with vacuum): from 1.7 min (42 atoms, 8 k-points, bands at 18 k-points) to 4.3 min (84 atoms, 9 k-points, bands at 14 k-points) on 16 vCPUs (AMD EPYC), summing to 14 min.", "r²SCAN+rVV10 single point with band energies, 2 runs (7 atoms, bands at 1 k-point): 5 s (32 k-points) and 10 s (4×4×4 k-mesh) on 4 vCPUs (AMD EPYC).", "HSE06 single point with band energies (7 atoms, 4×4×4 k-mesh, bands at 2 k-points): 20 s on 16 vCPUs (AMD EPYC).", "HSE06 single point, 2 runs (cell with vacuum): 12 min (28 atoms, 6 k-points) and 25 min (56 atoms, 2 k-points) on 16 vCPUs.", "HSE06 single point, 2 runs (56 atoms, 4 k-points, cell with vacuum): 44 to 51 min each on 32 vCPUs (AMD EPYC).", "Together these used 80 vCPU-hours.", "These runs were for 8 cuts of its faces together."]}}